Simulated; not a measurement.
{"formula": "CrGeON", "space_group": "P4/nmm", "property": "plasma frequency and Fermi velocity", "method": {"name": "r²SCAN+rVV10", "program": "The DFT code and BoltzTraP2 26.3.1", "known_error": "In our tests on 28 metals, its plasma frequencies missed the measured ones by 13% in the median and were mostly too high, most of all in the magnets Fe and FeSn, at 1.7 and 2.6 times the measured."}, "notes": ["These are the figures of the magnetic order that is given, and can change much with that order.", "The remaining notes are on the crystal's structure and ground state.", "r²SCAN+rVV10 can give a metal moments that are too large, or that the real one lacks, and can choose the wrong order."], "caution": "Some of these results are doubtful; see the notes after them.", "values": {"plasma_frequency_eV": null, "rms_fermi_velocity_1e5_m_per_s": null, "resistivity_times_mean_free_path_1e-16_ohm_m2": null}, "structure": {"origin_choice": 2, "cell": {"a": 3.621, "c": 7.943}, "sites": [["Cr", "2a", 0.75, 0.25, 0], ["Ge", "2c", 0.25, 0.25, 0.373], ["O", "2b", 0.75, 0.25, 0.5], ["N", "2c", 0.25, 0.25, 0.9169]], "relaxed_in": "r²SCAN+rVV10", "starting_structure": "a calculated one from the Open Quantum Materials Database"}, "ground_state": {"method": "r²SCAN+rVV10", "program": "dft", "energy_above_hull_meV_per_atom": 576, "magnetic_order": "antiferromagnetic", "kind_of_order_is_decided_in_this_method": false}, "notes_on_the_results": {"notes": ["The sums over the Fermi surface are at 300 K, without spin–orbit coupling. The plasma frequency is Drude's, unscreened. All electrons are taken to have one mean free path λ, which isn't calculated. Correlations that make electrons heavier are left out. The figures below failed a check, so they are only a guide, and aren't given as values.", "The plasma frequency is 2.52 eV in the ab plane and 0.08 along c, with a root mean square of 2.06. The root-mean-square velocity is 3.57 × 10⁵ m/s. On their own k-mesh, these sums have 0.17 states per eV and atom at the Fermi level.", "The resistivity times λ is 30.3 × 10⁻¹⁶ Ω m² in the ab plane and 16000 along c, with a harmonic mean of 45.4. A product of over 999 isn't given as a value, since it is only rough, and the k-mesh's noise can make it far too low.", "These figures aren't settled: between the two densest k-meshes that were used, the lowest, the middle and the highest plasma frequency differ by 0.03, 0.20 and 0.20 eV, and their root mean square by 8%.", "A plasma frequency under 0.2 eV may be mostly the k-mesh's noise.", "These figures fail our check of the slopes at some points, where the interpolated ones are about 6% too shallow.", "The remaining notes are on the crystal's structure and ground state.", "The magnetic order is undecided, since the lowest states are too close to rank with confidence.", "The ground state's bands, in r²SCAN+rVV10, touch or overlap only slightly, and that functional can close a real gap."]}, "run_times": {"this_property": ["r²SCAN+rVV10 single point with band energies, 31 runs (16 atoms, 400 k-points, spin-polarised): from 20 s (bands at 320 k-points) to 2.5 min (bands at 833 k-points) on 16 vCPUs, summing to 32 min.", "BoltzTraP2, band interpolation and Boltzmann transport, 5 runs (16 atoms, 10 bands): from 3 s (45 irreducible k-points) to 25 s (1,586 irreducible k-points) on 4 vCPUs (AMD EPYC), summing to 42 s.", "BoltzTraP2, band interpolation and Boltzmann transport, 2 runs (16 atoms, 10 bands): 86 s (4,374 irreducible k-points) and 11 min (11,655 irreducible k-points) on 32 vCPUs (AMD EPYC).", "Together these used 15 vCPU-hours."]}}